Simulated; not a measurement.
{"material": "amorphous Si₄₀Hf₃₁Zr₂₉ oxide", "family": "amorphous high-κ oxides", "design": {"base": "Hf", "second": "Zr", "second_percent": 29, "third": "Si", "third_percent": 40, "fourth": null, "fourth_percent": 0, "nitrogen": 0}, "nominal_atomic_percent": {"Hf": 10.33, "O": 66.67, "Si": 13.33, "Zr": 9.67}, "method": "One cell of this glass, which learned potentials quenched from the melt and DFT then relaxed. One cell's values scatter about the glass's. Springs kept the hot anions from pairing. So fast a quench leaves more disorder than a real glass has, and the composition may really crystallise or unmix. VASP then calculated the cells in r²SCAN+rVV10 at one k-point, without spin. A cell counts as relaxed if no force is over 0.15 eV/Å. A learned potential proposes how the ions follow a strain or a field, and directions in which it slides are pinned. That can leave one cell's modulus a fifth too high. The moduli are Voigt's averages, an upper bound. Neighbours are counted within 1.32 times the cation's usual distance to its three nearest anions, and their means are over the cations. The mean bond length averages each kind of bond's median. The formation energy is from the elements' crystals and molecules, whose runs had their own cutoff and k-meshes, with no correction. The electrons' responses are plain r²SCAN's. The spectrum is of independent electrons on a finer mesh, with the empty bands raised by HSE06's shift. Tauc's line is fitted where α is 30,000 to 200,000 per cm, and no gap is given where it ends well below the cells' lowest transitions. The index is at 633 nm, from ε∞ in a finite field, with that spectrum's dispersion.", "check_against_measurements": {"summary": "Against measurements on dense films and bulk glasses of oxides and oxynitrides, this method's mean error, and its root-mean-square error in a change, were: density 1% low and 5% (45 cases); Young's modulus 18% low and 21% (29 cases); index 1% high and 3% (34 cases); dielectric constant κ 3% low and 37% (76 cases); Tauc gap 13% low and 23% (31 cases, and 1 with no value). Over amorphous materials of all sorts, they were 1% high and 2% for 50 bond lengths, and 1% high and 13% for 53 coordination numbers. No formation energy or thermal conductivity was compared.", "properties": {"density": {"bar": "met", "least_change_taken_as_resolved": "12%"}, "Young's modulus": {"bar": "missed, with an error in a change of 21% (23% among films), against a bar of 11% and 64% for predicting no change", "least_change_taken_as_resolved": "26%"}, "refractive index": {"bar": "missed, with an error in a change of 4.1% among films, against a bar of 3.5% and 19% for predicting no change", "least_change_taken_as_resolved": "7%"}, "dielectric constant κ": {"bar": "missed, with an error in a change of 37% (45% among films), against a bar of 15% and 90% for predicting no change", "least_change_taken_as_resolved": "57%"}, "Tauc gap": {"bar": "missed, with an error in a change of 23%, against a bar of 9% and 39% for predicting no change", "least_change_taken_as_resolved": "26%"}, "mean bond length": {"bar": "missed, with an error in a change of 2.7% among films, against a bar of 2% and 22% for predicting no change", "least_change_taken_as_resolved": "4%"}, "mean coordination number": {"bar": "missed, with an error in a change of 13% (15% among films), against a bar of 10% and 69% for predicting no change", "least_change_taken_as_resolved": "17%"}}}, "atoms_in_the_cell": {"Hf": 10, "O": 66, "Si": 13, "Zr": 10}, "density_g_per_cm3": 5.122, "youngs_modulus_gpa": 90.031, "mean_coordination": 5.152, "mean_bond_length_angstrom": 1.953, "formation_energy_ev_per_atom": -3.375, "static_dielectric_constant": 10.705, "refractive_index": 1.845, "tauc_gap_ev": 5.656, "bulk_modulus_gpa": 78.827, "shear_modulus_gpa": 34.372, "electronic_dielectric_constant": 3.323, "hse06_gap_between_levels_at_gamma_ev": 5.426, "failures": [], "structure_from_the_learned_potential": {"cubic_cell_side_angstrom": 11.039, "positions_angstrom": {"Hf": [[6.889, 8.095, 9.164], [4.289, 10.184, 9.62], [9.861, 4.889, 2.968], [10.707, 4.397, 9.519], [1.041, 9.039, 5.529], [2.98, 0.655, 3.802], [6.919, 7.126, 5.861], [9.578, 0.292, 0.493], [7.732, 4.55, 7.787], [5.08, 3.608, 2.253]], "O": [[2.652, 4.147, 5.826], [1.881, 7.866, 1.361], [3.737, 8.659, 10.71], [4.443, 1.657, 2.468], [8.731, 4.777, 9.632], [1.915, 1.652, 10.75], [7.031, 7.05, 10.859], [6.664, 4.949, 5.976], [1.811, 1.967, 2.974], [0.19, 0.363, 7.347], [9.77, 4.905, 7.324], [1.4, 4.348, 10.739], [0.733, 8.709, 8.059], [3.297, 1.536, 5.514], [7.113, 9.038, 6.39], [8.458, 9.463, 3.633], [4.698, 6.796, 6.296], [2.604, 2.397, 7.813], [4.965, 1.38, 8.72], [10.647, 5.095, 4.776], [1.236, 7.863, 4.004], [6.4, 10.15, 9.403], [4.563, 0.192, 0.232], [10.644, 3.119, 2.744], [8.153, 4.574, 3.886], [6.094, 7.363, 4.065], [3.807, 3.774, 9.689], [1.234, 10.728, 4.358], [8.723, 8.637, 8.949], [7.012, 6.508, 7.944], [10.601, 8.729, 2.302], [10.083, 9.418, 6.058], [6.063, 3.573, 0.525], [0.178, 0.748, 1.528], [3.954, 10.309, 2.751], [4.388, 7.632, 1.984], [8.872, 6.797, 5.733], [6.457, 11.033, 2.049], [8.23, 2.894, 6.572], [10.639, 10.935, 9.848], [7.128, 3.032, 9.012], [6.167, 5.758, 1.981], [8.33, 7.315, 2.157], [8.709, 9.636, 0.907], [0.126, 6.166, 2.194], [2.9, 8.834, 6.241], [8.508, 0.339, 7.561], [8.493, 5.022, 1.173], [10.196, 3.031, 0.066], [0.43, 6.832, 6.522], [8.933, 0.889, 2.455], [3.436, 6.097, 0.008], [2.683, 6.912, 7.977], [0.407, 6.22, 9.139], [7.153, 0.873, 4.527], [4.282, 5.435, 3.537], [4.823, 8.542, 8.233], [7.017, 2.571, 2.66], [8.017, 1.263, 10.638], [9.657, 0.935, 5.059], [2.659, 10.708, 8.721], [3.23, 3.779, 1.274], [11.021, 2.736, 8.469], [4.908, 3.656, 7.325], [0.744, 2.391, 5.661], [5.272, 3.364, 4.383]], "Si": [[5.182, 6.658, 2.969], [10.176, 5.898, 6.061], [0.743, 7.618, 2.476], [8.984, 8.793, 2.255], [7.499, 6.317, 1.18], [4.147, 2.79, 8.437], [1.076, 7.123, 8.032], [3.785, 7.838, 7.183], [3.028, 4.55, 10.878], [2.284, 2.622, 6.156], [4.863, 0.2, 1.781], [3.34, 7.562, 0.748], [7.372, 1.002, 2.903]], "Zr": [[4.495, 4.809, 5.64], [10.12, 1.953, 6.774], [8.313, 10.291, 5.412], [1.28, 0.975, 9.027], [7.214, 3.196, 4.789], [10.08, 9.801, 8.163], [1.096, 2.7, 1.099], [10.902, 1.232, 3.513], [7.038, 0.958, 8.876], [7.923, 3.381, 10.965]]}}, "structure_relaxed_by_dft": {"cubic_cell_side_angstrom": 11.011, "positions_angstrom": {"Hf": [[6.859, 8.08, 9.15], [4.288, 10.184, 9.572], [9.853, 4.868, 2.946], [10.667, 4.381, 9.51], [1.03, 9.006, 5.533], [2.986, 0.624, 3.803], [6.91, 7.109, 5.85], [9.57, 0.298, 0.488], [7.677, 4.531, 7.784], [5.057, 3.61, 2.251]], "O": [[2.641, 4.152, 5.83], [1.877, 7.893, 1.355], [3.748, 8.656, 10.668], [4.44, 1.65, 2.474], [8.692, 4.751, 9.612], [1.931, 1.631, 10.728], [6.998, 7.028, 10.841], [6.656, 4.941, 5.948], [1.827, 1.944, 2.983], [0.193, 0.358, 7.321], [9.72, 4.873, 7.29], [1.391, 4.322, 10.706], [0.741, 8.689, 8.018], [3.303, 1.536, 5.507], [7.092, 9.018, 6.401], [8.405, 9.446, 3.622], [4.702, 6.784, 6.279], [2.592, 2.395, 7.799], [4.935, 1.366, 8.686], [10.644, 5.082, 4.749], [1.235, 7.828, 4.003], [6.393, 10.141, 9.369], [4.544, 0.225, 0.214], [10.633, 3.098, 2.738], [8.162, 4.544, 3.89], [6.079, 7.356, 4.058], [3.8, 3.776, 9.664], [1.232, 10.693, 4.362], [8.703, 8.59, 8.925], [6.992, 6.498, 7.923], [10.569, 8.726, 2.322], [10.048, 9.401, 6.036], [6.023, 3.591, 0.521], [0.201, 0.741, 1.523], [3.955, 10.264, 2.729], [4.387, 7.622, 1.968], [8.862, 6.792, 5.705], [6.448, 11.003, 2.015], [8.158, 2.851, 6.603], [10.624, 10.89, 9.822], [7.057, 3.034, 9.024], [6.155, 5.731, 1.997], [8.314, 7.293, 2.161], [8.685, 9.614, 0.887], [0.126, 6.159, 2.163], [2.906, 8.81, 6.212], [8.507, 0.328, 7.542], [8.478, 5.005, 1.172], [10.161, 3.009, 0.08], [0.435, 6.799, 6.508], [8.925, 0.872, 2.447], [3.408, 6.096, 0.012], [2.688, 6.888, 7.962], [0.396, 6.2, 9.12], [7.116, 0.87, 4.504], [4.249, 5.43, 3.527], [4.821, 8.527, 8.212], [7.01, 2.567, 2.627], [8.01, 1.26, 10.595], [9.606, 0.962, 5.044], [2.648, 10.671, 8.667], [3.214, 3.771, 1.277], [10.983, 2.729, 8.458], [4.916, 3.654, 7.305], [0.739, 2.379, 5.651], [5.26, 3.355, 4.372]], "Si": [[5.163, 6.65, 2.965], [10.152, 5.871, 6.037], [0.742, 7.611, 2.469], [8.953, 8.782, 2.248], [7.481, 6.299, 1.186], [4.138, 2.79, 8.414], [1.079, 7.098, 8.014], [3.784, 7.82, 7.164], [3.013, 4.547, 10.851], [2.276, 2.618, 6.141], [4.85, 0.199, 1.764], [3.33, 7.569, 0.739], [7.359, 0.994, 2.879]], "Zr": [[4.478, 4.808, 5.614], [10.079, 1.946, 6.768], [8.276, 10.274, 5.404], [1.283, 0.971, 9.005], [7.201, 3.173, 4.784], [10.05, 9.767, 8.147], [1.116, 2.684, 1.113], [10.889, 1.212, 3.513], [7.021, 0.976, 8.833], [7.886, 3.365, 10.958]]}}, "run_times": ["melt and quench on the learned potential PET-MAD-S 1.6 (with VASP's single points, to correct its pressure), 6 runs (96 to 102 atoms): 5,330 to 8,624 s each on 4 vCPUs (AMD EPYC).", "r²SCAN+rVV10 relaxation in VASP, 6 runs (96 to 102 atoms): 394 to 702 s each on 16 vCPUs (AMD EPYC).", "r²SCAN response to a field in VASP, 4 runs (96 to 99 atoms): 677 to 2,765 s each on 16 vCPUs (AMD EPYC, Intel Xeon).", "r²SCAN+rVV10 force constants in VASP, 4 runs (96 to 99 atoms): 573 to 814 s each on 16 vCPUs (AMD EPYC, Intel Xeon).", "r²SCAN+rVV10 elastic constants in VASP, 6 runs (96 to 102 atoms): 546 to 1,934 s each on 16 vCPUs (AMD EPYC, Intel Xeon).", "HSE06 levels in VASP, 4 runs (96 to 99 atoms): 173 to 276 s each on 16 vCPUs (AMD EPYC, Intel Xeon).", "r²SCAN optical spectrum in VASP, 4 runs (96 to 99 atoms): 380 to 894 s each on 16 vCPUs (AMD EPYC, Intel Xeon)."]}